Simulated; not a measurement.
{"formula": "CaAg3Au2", "space_group": "C2/m", "property": "optical response and colour of a metal", "method": {"name": "r²SCAN", "program": "dft", "known_error": "In our tests on 21 metals, its reflectance near 633 nm missed the measured one by 4 percentage points in the median, but by 19 to 28 in copper, TiN and AuAl₂, and in an earlier test by 38 in VN."}, "notes": ["The spectrum is that of independent particles, without local fields or spin–orbit coupling. The free electrons' damping isn't calculated, but taken as 0.1 eV. The transitions between bands are smeared by 0.1 eV, and their lifetimes, which would smooth peaks and dips, are left out.", "A reflectance is a flat surface's at normal incidence, and the colour is that of its mirror reflection in daylight. They and ε are means over polarisations. The film is free-standing and has that mean ε, and the sunlight is AM1.5G. The sphere is far smaller than the wavelength, and a value for a range is a mean over photon energy.", "r²SCAN puts the filled d bands of Ag and Au too high, so any transitions from them begin too low, in a true metal by some tenths of an eV.", "The lowest plasmon is taken as the first energy at which ε₁ rises through zero with an ε₂ under 2, or under 5 if that zero is sharp. The strongest peak of energy loss can lie far higher."], "values": {"unscreened_plasma_energy_of_free_electrons_eV": 5.14, "least_unscreened_plasma_energy_over_polarisations_eV": 3.88, "polarisation_of_plasmon_and_onset": "in the direction in which the crystal conducts best", "lowest_plasmon_eV": 7.41, "interband_onset_eV": null, "reflectance_percent": {"450 nm": 65, "550 nm": 75, "633 nm": 77, "650 nm": 77}, "permittivity_at_633_nm": {"ε1": -15, "ε2": 11}, "interband_ε2": {"0.5 eV": 84, "0.75 eV": 62, "1 eV": 40, "1.25 eV": 25, "1.5 eV": 19, "2 eV": 9.5, "3 eV": 3.7, "5 eV": 4.8}, "plasmonic_quality_−ε1/ε2_at_633_nm": 1.5, "colour_CIELAB": {"L*": 89, "a*": -1, "b*": 8, "C*": 8}, "sunlight_absorbed_by_an_opaque_piece_percent": 25, "daylight_through_a_10_nm_film_percent": 40, "width_of_hyperbolic_range_eV": 0.0, "absorption_of_a_small_sphere_in_water_um2_per_um3": {"400 to 700 nm": 36, "700 to 1350 nm": 3.2}, "mean_interband_ε2_from_800_to_2500_nm": 44}, "structure": {"cell": {"a": 13.978, "b": 4.485, "c": 9.037, "beta": 122.14}, "sites": [["Ca", "4i", 0.1346, 0, 0.0096], ["Ag", "4i", 0.0584, 0, 0.3862], ["Ag", "4i", 0.2837, 0, 0.4463], ["Ag", "4i", 0.4221, 0, 0.3071], ["Au", "4i", 0.2111, 0, 0.7499], ["Au", "4i", 0.4339, 0, 0.8187]], "relaxed_in": "r²SCAN", "starting_structure": "a calculated one from the Alexandria database"}, "ground_state": {"method": "r²SCAN", "program": "dft", "energy_above_hull_meV_per_atom": 61, "magnetic_order": "none"}, "notes_on_the_results": {"notes": ["The free electrons' plasma energy is 5.14 eV (5.8 at 6° from a, 5.5 along b and 3.9 nearly perpendicular to the ab plane). The plasmon is given for light polarised in the direction in which the crystal conducts best. With the transitions between bands, the lowest plasmon lies at 7.41 eV, where that polarisation's ε₁ rises through zero and ε₂, with the free electrons' part, is 1.9.", "Up to 8 eV, the mean ε₂ of the transitions between bands has a local peak of 5.0 at 4.7 eV. For light polarised in the direction in which the crystal conducts best, the ε₂ of the transitions between bands is already over 1 at 0.3 eV, the lowest energy that is looked at, so no onset is given. A clear window, in which it stays under 1 just above the plasmon, is looked for only where the plasmon lies under 5 eV.", "At 633 nm, depending on the polarisation, the reflectance runs from 72 to 82%, a contrast of 10 points.", "Between 0.5 and 5 eV, a small sphere of it in water absorbs with its most prominent peak at 3.00 eV, where its cross-section for each volume is 85 μm² per μm³ and ε is −3.1 + 3.4i for the polarisation that absorbs most. The sphere's plasmon needs ε₁ near −3.5 and a small ε₂.", "From 3.94 eV to 5.04 eV, ε₁ is negative for one polarisation and positive for another, and that is the widest of several such stretches. But to count as hyperbolic it has to be larger in size than ε₂ in both, and no such range is 0.05 eV wide. Within that stretch it comes nearest at 4.68 eV, where ε is −0.99 + 4.9i at 14° from a and 0.61 + 4.9i along b."]}, "run_times": {"this_property": ["r²SCAN single point with independent-particle optics (12 atoms, 240 k-points, 120-point k-mesh for the optics, 187 bands, k·p interpolation between the k-points): 41 s on 16 vCPUs (AMD EPYC)."]}}